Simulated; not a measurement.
{"formula": "MgCo2Cl6", "space_group": "C2/m", "property": "relaxed structure and formation energy", "method": {"name": "r²SCAN+U+rVV10 (U = 2.3 eV on Co)", "program": "dft", "known_error": "On oxides and halides with a U in our tests, it missed measured formation enthalpies by 0.03 eV per atom and volumes by 2% on average. Its competing phases and elements may have used any of our builds. Put on one zero, their energies agreed within 0.13 meV per atom in nine of ten, but about one magnetic run in fifty ended in another state."}, "notes": ["A learned potential took the relaxation's first steps, and DFT finished it. No distortion of lower symmetry was looked for, except any that an order of spins or orbitals brings, so the crystal may be unstable against one.", "The hull is built from a list of measured and predicted phases of these elements, in the same method. Most of those were relaxed by a learned potential and then loosely by DFT, which in a few left the potential's cell as it was.", "The energies of the metals with a U, and of O₂, F₂ and Cl₂, each have a shift that is fitted to measured formation enthalpies.", "A label such as Cl1 counts that element's sites, in the structure's order.", "The formation energy is relative to hcp Mg, Co's fitted energy and Cl₂'s fitted energy.", "Our list of phases has no other structure of this formula, so none was compared.", "Its gap is called direct or indirect in the zone of the magnetic cell, which is twice as large as the crystal's primitive cell and folds its bands.", "In our tests on five chlorides and bromides, the gap in r²SCAN with a U was up to 1.5 eV too narrow.", "r²SCAN+U+rVV10 can choose the wrong magnetic order, or give one to a crystal that really has none."], "caution": "Some of these results are doubtful; see the notes after them.", "values": {"formation_energy_eV_per_atom": -1.348, "energy_above_hull_meV_per_atom": 77, "band_gap_eV": 3.41, "gap_is_direct": true, "least_direct_gap_eV": 3.41, "density_g_per_cm3": 2.76, "volume_Å3_per_atom": 23.71, "magnetic_order": "antiferromagnetic", "kind_of_order_is_decided_in_this_method": true, "net_moment_μB_per_formula_unit": 0.0, "dimensions_of_bonding": 2, "is_polar": false, "nearest_neighbours_Å": {"Co–Cl": 2.25, "Mg–Cl": 2.43}, "neighbours": {"Mg": "6 Cl (2 at 2.43 and 4 at 2.54 Å) [MgCl₆ octahedron, angles 86 to 94°]", "Co": "4 Cl (1 at 2.25, 2 at 2.28 and 1 at 2.33 Å) [CoCl₄ tetrahedron]", "Cl1": "1 Co at 2.25 Å and 1 Mg at 2.43 Å", "Cl2": "2 Co at 2.28 Å (109° apart)", "Cl3": "1 Co at 2.33 Å and 2 Mg at 2.54 Å"}, "shortest_distances_of_other_pairs_Å": {"Mg–Mg": 3.71, "Co–Co": 3.71}, "lowest_mixture_of_other_formulas": [{"formula": "CoCl2", "space_group": "R-3m", "share_of_atoms": 0.667, "formation_energy_eV_per_atom": -1.06, "structure_is_from": "the Materials Project"}, {"formula": "MgCl2", "space_group": "R-3m", "share_of_atoms": 0.333, "formation_energy_eV_per_atom": -2.155, "structure_is_from": "the Materials Project"}], "energy_above_that_mixture_meV_per_atom": 77}, "structure": {"cell": {"a": 11.869, "b": 3.711, "c": 9.749, "beta": 96.28}, "sites": [["Mg", "2a", 0, 0, 0], ["Co", "4i", 0.2897, 0, 0.2753], ["Cl", "4i", 0.0995, 0, 0.2317], ["Cl", "4i", 0.1503, 0, 0.602], ["Cl", "4i", 0.3713, 0, 0.0681]], "relaxed_in": "r²SCAN+U+rVV10 (U = 2.3 eV on Co)", "before_relaxation": {"source": "a calculated one from the Alexandria database", "space_group": "C2/m", "cell": {"a": 12.159, "b": 3.725, "c": 10.394, "beta": 96.97}, "sites": [["Mg", "2a", 0, 0, 0], ["Co", "4i", 0.2919, 0, 0.2588], ["Cl", "4i", 0.1077, 0, 0.2185], ["Cl", "4i", 0.1524, 0, 0.6265], ["Cl", "4i", 0.3766, 0, 0.0704]]}}, "notes_on_the_results": {"notes": ["Through its 6 Cl, Mg shares edges with 2 Mg, and corners with 6 Co. Through its 4 Cl, Co shares corners with 3 Mg and 2 Co (Co–Cl–Co 109°).", "The strongest bonds, judged by their lengths, form layers, and the shortest contact between those is Cl–Cl at 3.59 Å.", "Occupations of the d shells' natural orbitals, out of 1 for each spin, with U = 2.3 eV on Co: Co, majority 1.00 × 4, 0.99 and minority 0.99 × 2, 0.12, 0.11, 0.09.", "The electrons with a U may settle in several states, and this is the lowest that a search found in this cell."]}, "run_times": {"relaxation_and_ground_state": ["The learned potential PET-OMat, first guess at the structure, which DFT may not use (9 atoms): 10 s on 4 vCPUs (AMD EPYC).", "r²SCAN+U+rVV10 single point, 15 runs: from 6 s (9 atoms, 36 k-points, light settings) to 20 s (18 atoms, 20 k-points, spin-polarised, light settings) on 4 vCPUs (Intel Xeon), summing to 3.4 min.", "r²SCAN+U+rVV10 single point, 2 runs (18 atoms, 18 k-points, spin-polarised, light settings): 8 to 12 s each on 16 vCPUs (Intel Xeon).", "r²SCAN+U+rVV10 search for the lowest filling of the orbitals, 2 runs (spin-polarised, light settings): 44 s (18 atoms, 8 k-points) and 80 s (9 atoms, 15 k-points) on 4 vCPUs (Intel Xeon).", "r²SCAN+U+rVV10 relaxation, 5 runs (spin-polarised): from 13 s (9 atoms, 192 k-points, 2 steps) to 30 s (18 atoms, 96 k-points, 2 steps) on 16 vCPUs (Intel Xeon), summing to 1.7 min.", "r²SCAN+U+rVV10 single point with band energies, 3 runs (18 atoms, 96 k-points, spin-polarised): from 34 s (bands at 15 k-points) to 66 s (bands at 117 k-points) on 16 vCPUs (Intel Xeon), summing to 2.5 min.", "Together these used 94 vCPU-minutes."]}}